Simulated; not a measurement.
{"formula": "Mg2Sn2As3P", "space_group": "C2", "property": "self-trapping of a carrier as a small polaron", "of": {"carrier": "electron"}, "method": {"name": "r²SCAN+rVV10 supercell at one k-point, searched from several distortions in PBEsol, with the carrier's self-interaction avoided by taking its energy from an orbital of the distorted, neutral cell and its forces from a run with a twentieth of it, and corrected for the cell's size", "program": "VASP 6.6.1, with our DFT code for the permittivities, and pydefect 0.10.1 for the correction", "known_error": "In 34 cases in oxides and halides, of which only three were free holes, it agreed with measurement on whether a carrier traps itself."}, "notes": ["A starting distortion around a single atom was calculated for Sn, and for no other element.", "Only a few of the crystal's bonds and sites were distorted, so a trap elsewhere isn't ruled out.", "The values leave out spin–orbit coupling.", "The remaining notes are on the crystal's structure and ground state.", "The gap in r²SCAN+rVV10 is typically 20 to 30% too narrow, by our tests."], "structure": {"cell": {"a": 13.186, "b": 6.044, "c": 6.004, "beta": 116.86}, "sites": [["Mg", "4c", 0.121, 0, 0.8629], ["Sn", "4c", 0.1242, 0.5105, 0.3777], ["As", "2a", 0, 0.2578, 0], ["As", "4c", 0.2502, 0.2579, 0.7533], ["P", "2b", 0, 0.7493, 0.5]], "relaxed_in": "r²SCAN+rVV10", "starting_structure": "a calculated one from the Open Quantum Materials Database"}, "values": {"trapping_energy_eV": 0.0}, "ground_state": {"method": "r²SCAN+rVV10", "program": "our DFT code", "energy_above_hull_meV_per_atom": 2, "magnetic_order": "none"}, "notes_on_the_results": {"notes": ["The supercell has 48 atoms, and its images lie 11.2 Å apart. In that cell, at one mean-value k-point, away from Γ, VASP relaxed two starting distortions with PBEsol, in which none bound the electron, and then the likeliest of them with r²SCAN+rVV10. In r²SCAN+rVV10, at that k-point, the undistorted cell's lowest empty orbital is 47% on As, 30% on Sn and 19% on P, counting only what lies within spheres about the atoms, which would miss much of it if it is s-like.", "No self-trapped electron was found. Held on and around one Sn (one with 3 As and 1 P neighbours), it costs 0.69 eV more than a free electron at the conduction-band bottom, and is on the verge of spreading out. So the trapping energy is given as 0. A large polaron, wider than the cell, isn't ruled out."]}, "run_times": {"this_property": ["Our DFT code, r²SCAN single point, 2 runs (8 atoms): 10 s (50 k-points) and 17 s (200 k-points) on 4 vCPUs (AMD EPYC).", "Our DFT code, r²SCAN single point with band energies, 2 runs (8 atoms, 50 k-points): 8 s (bands at 5 k-points) and 20 s (bands at 106 k-points) on 4 vCPUs (AMD EPYC).", "Our DFT code, r²SCAN DFPT Γ-point phonons, permittivity and Born charges with their ground state (8 atoms, 120 k-points, 8×8×8 k-mesh for the density and further k-points of its own for the field's response): 2.8 min on 16 vCPUs (AMD EPYC).", "pydefect, finite-size charge corrections, 2 runs: 3 to 4 s each on 4 vCPUs (AMD EPYC)."]}}